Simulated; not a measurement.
{"formula": "HfNbMo", "space_group": "Amm2", "property": "electric field gradients and quadrupole couplings", "method": {"name": "r²SCAN", "program": "dft", "known_error": "In our tests on 74 crystals, 83 quadrupole couplings of various elements lay typically 10% from the measured ones, and within 25% four times in five, though small ones can be far off."}, "notes": ["The gradients are for atoms at rest. Vzz is the tensor's principal value of largest size. A coupling is the size of eQVzz/h, for the isotope's tabulated quadrupole moment Q (Stone, IAEA, INDC(NDS)-0833, 2021). A site's number counts its element's sites in the structure's order.", "Spin–orbit coupling is left out, which can move the gradients at and beside Hf. In our tests it moved some heavy elements' by next to nothing, and Bi's in Bi₂Se₃ by over half."], "caution": "Some of these results are doubtful; see the notes after them.", "structure": {"cell": {"a": 8.796, "b": 5.489, "c": 9.341}, "sites": [["Hf", "4c", 0.1933, 0, 0], ["Hf", "4c", 0.318, 0, 0.3343], ["Nb", "4c", 0.2552, 0, 0.6655], ["Nb", "4d", 0, 0.243, 0.2531], ["Mo", "2a", 0, 0, 0.4985], ["Mo", "2b", 0.5, 0, 0.8381], ["Mo", "4e", 0.5, 0.2422, 0.0811]], "relaxed_in": "r²SCAN", "starting_structure": "a calculated one from the Alexandria database"}, "values": {"sites": {"Hf1": {"Vzz_1e21_V_per_m2": 1.0, "asymmetry": 0.82, "isotope": "177Hf", "quadrupole_coupling_size_MHz": 81.2, "highest_NQR_line_MHz": 16.1}, "Hf2": {"Vzz_1e21_V_per_m2": 4.3, "asymmetry": 0.05, "isotope": "177Hf", "quadrupole_coupling_size_MHz": 351, "highest_NQR_line_MHz": 75.1}, "Nb1": {"Vzz_1e21_V_per_m2": 6.76, "asymmetry": 0.0, "Vzz_axis": "at 34° to its shortest bond (to Mo)", "isotope": "93Nb", "quadrupole_coupling_size_MHz": 52.3, "highest_NQR_line_MHz": 8.72}, "Nb2": {"Vzz_1e21_V_per_m2": 4.7, "asymmetry": 0.61, "Vzz_axis": "at 43° to its shortest bond (to Mo)", "isotope": "93Nb", "quadrupole_coupling_size_MHz": 36.4, "highest_NQR_line_MHz": 5.88}, "Mo1": {"Vzz_1e21_V_per_m2": 7.04, "asymmetry": 0.29, "isotope": "95Mo", "quadrupole_coupling_size_MHz": 3.75, "highest_NQR_line_MHz": 1.11}, "Mo2": {"Vzz_1e21_V_per_m2": -5.17, "asymmetry": 0.03, "isotope": "95Mo", "quadrupole_coupling_size_MHz": 2.75, "highest_NQR_line_MHz": 0.825}, "Mo3": {"Vzz_1e21_V_per_m2": -3.55, "asymmetry": 0.11, "isotope": "95Mo", "quadrupole_coupling_size_MHz": 1.89, "highest_NQR_line_MHz": 0.565}}}, "ground_state": {"method": "r²SCAN", "program": "dft", "energy_above_hull_meV_per_atom": 25, "magnetic_order": "none"}, "notes_on_the_results": {"notes": ["By Löwdin's projections, Nb1's d orbitals hold 4.43 electrons, and dxy + dx²−y² − (dxz + dyz)/2 − dz² is −0.12, with z along the axis of Vzz; Nb2's d orbitals hold 4.45 electrons, and dxy + dx²−y² − (dxz + dyz)/2 − dz² is −0.10, with z along the axis of Vzz. These counts move charge from anions to cations, so they compare only between sites with like neighbours, and to about 0.03 electron. A positive imbalance makes Vzz more positive, but uneven p orbitals, which aren't counted, often outweigh it.", "At Hf1, Hf2, Mo1, Mo2 and Mo3, a coarser mesh of k-points may change the gradient by up to a quarter, or by 0.04 × 10²¹ V/m² where it is small.", "Where the asymmetry is near 1, Vzz's sign and axis say little.", "The remaining notes are on the crystal's structure and ground state.", "Another structure of this formula, one from Alexandria in space group Imma, lies 21 meV per atom below the crystal."]}, "run_times": {"this_property": ["r²SCAN single point with electric field gradients (12 atoms, 864 k-points): 39 s on 16 vCPUs (Intel Xeon).", "r²SCAN single point with electric field gradients (12 atoms, 384 k-points): 2.4 min on 4 vCPUs (Intel Xeon).", "r²SCAN single point (12 atoms, 384 k-points): 64 s on 4 vCPUs (AMD EPYC).", "Together these used 24 vCPU-minutes."]}}